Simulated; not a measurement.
{"formula": "Sr6Mg7H26", "space_group": "C2/m", "property": "large polarons", "method": {"name": "r²SCAN, by Fröhlich's model and Feynman's solution of it, from the band masses, the Born charges and the vibrations at Γ", "program": "dft", "known_error": "In our tests on six simple semiconductors and halides, the electrons' coupling lay within 20% of the value that follows from measurements in five (listed by Devreese, arXiv:cond-mat/0004497) and was half of it in CuCl (whose measured phonon we took from memory), and holes, edges of d or f bands and compounds of Pb, Bi or Po weren't tested."}, "notes": ["Masses are in electron masses, at the polar phonons' energy from each band edge, and α is the Fröhlich coupling. The model leaves out short-range forces, which can trap a carrier whatever its α.", "Here k is in the reciprocal vectors of the cell that is given.", "The remaining notes are on the crystal's structure and ground state.", "The measured crystal that matches it was made under high pressure, and may be only metastable at normal pressure.", "The gap in r²SCAN is typically 20 to 30% too narrow, by our tests."], "caution": "Some of these results are doubtful; see the notes after them.", "values": {"electron_frohlich_coupling": null, "electron_polaron_binding_meV": null, "electron_polaron_mass_m_e": null, "hole_frohlich_coupling": null, "hole_polaron_binding_meV": null, "hole_polaron_mass_m_e": null, "mean_longitudinal_polar_phonon_meV": null}, "structure": {"cell": {"a": 18.14, "b": 5.618, "c": 11.55, "beta": 128.45}, "sites": [["Sr", "4i", 0.1443, 0, 0.4064], ["Sr", "4i", 0.1598, 0, 0.9018], ["Sr", "4i", 0.3512, 0, 0.8455], ["Mg", "2a", 0, 0, 0], ["Mg", "4h", 0, 0.2441, 0.5], ["Mg", "4i", 0.2783, 0, 0.2901], ["Mg", "4i", 0.4844, 0, 0.2207], ["H", "4i", 0.0931, 0, 0.5771], ["H", "4i", 0.1291, 0, 0.1684], ["H", "4i", 0.3503, 0, 0.0764], ["H", "4i", 0.3849, 0, 0.6708], ["H", "4i", 0.4122, 0, 0.4231], ["H", "8j", 0.0124, 0.2264, 0.6789], ["H", "8j", 0.0263, 0.2535, 0.9162], ["H", "8j", 0.2452, 0.2588, 0.6193], ["H", "8j", 0.2483, 0.2662, 0.8537]], "relaxed_in": "r²SCAN", "starting_structure": "a measured one, of the deuterated compound, from the Crystallography Open Database"}, "ground_state": {"method": "r²SCAN", "program": "dft", "energy_above_hull_meV_per_atom": 3, "magnetic_order": "none"}, "notes_on_the_results": {"notes": ["A vibration at Γ is imaginary, at 164i cm⁻¹, so the crystal would distort. That vibration's kinetic energy is 79% H and 13% Mg.", "ε∞ is 3.95. What follows is for the undistorted crystal, and leaves out any vibration that stays imaginary with the long wave's own field. By the others, 1/ε∞ − 1/ε₀, as a mean over directions, is 0.197. The longitudinal polar modes that screen most lie between 22 and 167 meV. One mean stands for them only roughly. Of all this, only ε∞ counts as a value.", "Electrons, at a point near k = (0.57, 0, −0.53): the conductivity mass is 0.73, and α uses ⟨√m⟩² = 1.2. Summed over the polar modes, α is 2.90, and with a mean phonon of 86 meV the length √(ħ/2mω) is 6.1 Å. The polaron is bound by 259 meV, and its mass is 1.3. By direction and band, the masses run from about 0.58 to 9.7 or more, so one mass stands for them only roughly. None of these numbers for the electrons counts as a value, since the crystal would distort, and since their band is so far from a parabola that the fitted conductivity mass may be far too light.", "Holes, at a point near k = (0.16, 0.56, −0.27): the conductivity mass is 1.6, and α uses ⟨√m⟩² = 2.6. Summed over the polar modes, α is 4.24, and with a mean phonon of 87 meV the length √(ħ/2mω) is 4.1 Å. The polaron is bound by 392 meV, and its mass is 8.7. With the band's anisotropy, the coupling is taken to add to the polaron's mass as α = 5.63 would in a round band. By direction and band, the masses run from about 0.90 to 14 or more, so one mass stands for them only roughly. The polaron's mass is unsure, since at so strong a coupling it rises steeply with any error in α, and the carrier may trap itself. None of these numbers for the holes counts as a value, since the crystal would distort."]}, "run_times": {"this_property": ["r²SCAN DFPT Γ-point phonons, permittivity and Born charges with their ground state (39 atoms, 24 k-points, further k-points of its own for the field's response): 41 s on 16 vCPUs (AMD EPYC).", "r²SCAN single point with band energies, 2 runs (39 atoms, 24 k-points): 14 s (bands at 196 k-points) and 36 s (bands at 393 k-points) on 16 vCPUs (AMD EPYC).", "r²SCAN single point with band energies (39 atoms, 24 k-points, bands at 1 k-point): 13 s on 4 vCPUs (AMD EPYC).", "Together these used 25 vCPU-minutes."]}}